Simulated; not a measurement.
{"subject": "A step of wet etching: the Si–Sn bond of SiH₂(OH)–SnH₃, attacked in water by HF, with 3 further water molecules", "context": "The cluster is a free molecule that stands for one site of SiGeSn, with no lattice to hold it. The etchant is met in dilute HF. Clusters and etchants are crossed systematically, so this needn't be a workable etch, and one step's rate isn't a film's etch rate.", "cluster_smiles": "O[SiH2:1][SnH3:2]", "etchant_smiles": "[FH:3]", "numbered_atoms": "1 is the centre, 2 leaves it, and 3 or an atom like it attacks. Protons on N, O, S and halogens are free to move, so the names are of the starting forms.", "total_charge": 0, "method": {"search": "A learned potential (OrbMol-v2), with a correction for the solvent that we fitted to DFT, searched at random for the complexes, intermediates and saddles, with protons passing directly or by way of the other molecules. It kept only paths on which the named etchant breaks the named bond, though a water may bind the centre too, and which leave the cluster's other bonds whole. So an attack by another of the molecules, on another bond or on a capping group may be faster. Most of that search ran on a quicker network that we taught to copy the potential, which then refined the lowest. All structures are closed shells, so no path by way of radicals, or of the solid's own electrons and holes, was searched.", "structures_and_vibrations": "B3LYP-D4 in PySCF, in a C-PCM continuum of water with SMD's radii (but at least 2 Å for metals), then converged the lowest candidates, followed each saddle downhill to both its ends by relaxations in short steps, and gave the vibrations, by differences of its forces. Its basis is def2-SVP on H to F, and def2-TZVP on heavier atoms without the main groups' f functions, with diffuse functions on N, chalcogens and halogens. Every structure, vibration and energy here is from DFT or beyond. ", "energies": "Final energies are single points by PySCF, in the def2-TZVPD basis with density fitting, in SMD's continuum of water at 25 °C, with SMD18's radii for Br and I and at least 2 Å for each metal. Elements past Kr have def2's scalar-relativistic core potentials, and there is no other relativity, no spin–orbit coupling and no counterpoise correction. The second continuum is C-PCM, with 1.2 times the van der Waals radii (1.32 Å for H, and at least 2.4 Å for metals) and no surface tensions. The values in a vacuum are on the same structures. There most ions with two or more negative charges don't bind their last electrons, which only the basis holds in. CCSD(T) is a composite estimate of its basis limit in a vacuum, with ωB97M-V's solvation energy added: Hartree–Fock in quadruple zeta, MP2's correlation extrapolated from triple and quadruple zeta (both by PySCF), and Psi4's DLPNO-CCSD(T) less its local MP2 in triple zeta, with its normal cut-offs, but for a tight one on pairs and looser ones on triples. The bases are jun-cc-pV(n+d)Z for H, B to F and Al to Cl, cc-pwCVnZ for the d block, and aug-cc-pwCVnZ less its highest diffuse shell for the heavier p block, with core potentials from Cu on. The d block's outer cores and the heavier p block's d shells are correlated, and other cores are frozen. On 14 small reactions of ours, the local approximation was 0.014 eV (0.6% of their mean size) from canonical CCSD(T) on average, and at most 0.04 eV (3%), and bound every complex a little too weakly.", "charges_and_bond_orders": "Charges, Wiberg's bond orders (both in intrinsic atomic orbitals) and frontier levels are ωB97M-V's in SMD. Atoms are numbered by their lines in that point's own structure, and angles are in degrees.", "free_energies": "A free energy adds to each method's energy the zero-point and thermal terms of a rigid rotor and harmonic oscillator, with Grimme's free-rotor entropy for soft modes, at 1 mol/L. Each state is the lowest arrangement that was found for it, with no symmetry number or entropy of conformers, so values are for one bond. Changes of conformer and of hydrogen bonds, the moves of protons away from an intermediate's centre or within the reactants' and products' complexes, and a metal's uptake of water are all taken to be fast.", "barriers_and_rates": "The barrier is the largest rise in free energy along the path, from the separate reactants, their complex, or any intermediate that is reached before that rise's top. B3LYP-D4, with estimated thermal terms, judges which minima off the path are so reached. But where such a minimum seemed deep enough to raise the barrier, and its way in lay within about 30 kJ/mol of that top, ωB97M-V at 25 °C settles it for all methods. Every method's barrier is along the path that is lowest by ωB97M-V, which needn't be its own lowest. Rates are Eyring's, with no tunnelling or recrossing. The continuum is that of pure water at 25 °C at every temperature, which is a rough stand-in for a hot or concentrated bath, and its own entropy is counted in the energy. Bringing molecules together costs a gas's entropy here, so a barrier from the separate reactants probably grows too fast with temperature, by roughly 15 kJ/mol in 100 K, and these rates give no reliable activation energy."}, "known_errors": "These calculations missed their check against measurements, in every method. On 31 measured rates of molecules in water, ωB97M-V's barriers are 13 kJ/mol (17%) off on average, which is over a hundredfold in rate. It orders 49 of 53 clearly different pairs of molecules' rates rightly, but its differences are about as far off as the measured ones are large. Against 19 etch rates of Si, Ge and their compounds, each taken as one site's barrier, it's 27 kJ/mol (30%) off, and orders only 16 of 21 clear pairs rightly, so it doesn't predict selectivities. Its 22 activation energies are 30 kJ/mol (51%) too low on average. No molecule tested an oxidation, fluoride's attack on Si, or any bond of Si or Ge but Si–O, and nothing tested HfO₂, ZrO₂, a low-k film or any III–V compound but AlN. In our own tests, three new searches in place of the one, with an earlier and less thorough way of following them up, moved 102 barriers by 4 kJ/mol (6%) on average, 13 of them by over 10, and by at most 26. Converging and vibrating the structures again in a triple-zeta basis on every atom moved 21 smaller cases' barriers by 1.2 kJ/mol (1.4%) on average, and by at most 4. The forces leave out the grid's response. Adding it, on a finer grid, moved 34 structures' free energies by 0.3 kJ/mol on average (0.4% of a typical barrier), and by at most 3.", "separate_reactants": {"about": "The zero of every level is the cluster alone at 1 mol/L, and the etchant together with its waters at 1 mol/L, each in the continuum.", "cluster": {"centre": "Si2", "centre's_charge": 0.81, "centre's_neighbours": [{"atoms": "Si2–Sn3", "group": "SnH₃, which leaves", "length_ang": 2.585, "bond_order": 0.94, "charge": 0.49}, {"atoms": "Si2–O1", "group": "OH", "length_ang": 1.669, "bond_order": 0.74, "charge": -0.91, "hydrogen_bonds_accepted": 0, "angle_from_the_leaving_atom": 112}, {"atoms": "Si2–H5", "group": "H", "length_ang": 1.483, "bond_order": 0.93, "charge": -0.15, "angle_from_the_leaving_atom": 111}, {"atoms": "Si2–H6", "group": "H", "length_ang": 1.489, "bond_order": 0.9, "charge": -0.18, "angle_from_the_leaving_atom": 110}], "highest_filled_eV": -9.332, "lowest_empty_eV": 0.867}, "etchant_with_its_waters": {"molecules": "HF + 3 H₂O", "highest_filled_eV": -11.694}}, "mechanism": "associative: the centre takes a new group, and the bond breaks afterwards", "lowest_path_found": [{"point": "the reactants' complex", "molecules": "SiSnH₆O + HF + 3 H₂O", "free_energy_at_25_C_kJ_per_mol": {"ωB97M-V": 23.0, "PBE0-D3(BJ)": 17.0, "r²SCAN-D4": 18.1, "LC-ωPBE-D3(BJ)": 21.8, "CCSD(T)": 25.1, "ωB97M-V in C-PCM": 25.7}, "energy_without_thermal_terms_by_ωB97M-V_kJ_per_mol": -30.7, "centre": "Si2", "centre's_charge": 0.8, "centre's_neighbours": [{"atoms": "Si2–Sn3", "group": "SnH₃, which leaves", "length_ang": 2.586, "bond_order": 0.94, "charge": 0.48}, {"atoms": "Si2–O1", "group": "OH", "length_ang": 1.664, "bond_order": 0.75, "charge": -0.9, "hydrogen_bonds_accepted": 1, "angle_from_the_leaving_atom": 112}, {"atoms": "Si2–H9", "group": "H", "length_ang": 1.483, "bond_order": 0.93, "charge": -0.15, "angle_from_the_leaving_atom": 111}, {"atoms": "Si2–H10", "group": "H", "length_ang": 1.488, "bond_order": 0.91, "charge": -0.17, "angle_from_the_leaving_atom": 110}]}, {"point": "saddle 1", "what": "Between the two ends of its descents, Si2–F4 forms, H15 moves from O5 to O7 and H19 moves from F4 to O5.", "unstable_mode_per_cm": "527i", "that_mode_mostly_changes": ["O7–H15", "O5–H15"], "free_energy_at_25_C_kJ_per_mol": {"ωB97M-V": 52.8, "PBE0-D3(BJ)": 53.0, "r²SCAN-D4": 45.6, "LC-ωPBE-D3(BJ)": 52.5, "CCSD(T)": 69.1, "ωB97M-V in C-PCM": 62.2}, "energy_without_thermal_terms_by_ωB97M-V_kJ_per_mol": -0.8, "note": "By ωB97M-V, with the thermal terms, it lies under a neighbouring minimum, and so is no barrier from that side.", "centre": "Si2", "centre's_charge": 0.86, "centre's_neighbours": [{"atoms": "Si2–Sn3", "group": "SnH₃, which leaves", "length_ang": 2.601, "bond_order": 0.92, "charge": 0.39}, {"atoms": "Si2–O1", "group": "OH", "length_ang": 1.779, "bond_order": 0.55, "charge": -0.92, "hydrogen_bonds_accepted": 1, "angle_from_the_leaving_atom": 96}, {"atoms": "Si2–F4", "group": "F", "length_ang": 1.932, "bond_order": 0.32, "charge": -0.65, "hydrogen_bonds_accepted": 1, "angle_from_the_leaving_atom": 85}, {"atoms": "Si2–H9", "group": "H", "length_ang": 1.485, "bond_order": 0.91, "charge": -0.18, "angle_from_the_leaving_atom": 116}, {"atoms": "Si2–H10", "group": "H", "length_ang": 1.482, "bond_order": 0.9, "charge": -0.19, "angle_from_the_leaving_atom": 124}], "other_changing_bonds": [{"atoms": "F4–H19", "length_ang": 1.524, "bond_order": 0.15}, {"atoms": "O5–H15", "length_ang": 1.189, "bond_order": 0.44}, {"atoms": "O7–H15", "length_ang": 1.234, "bond_order": 0.4}]}, {"point": "intermediate 1", "what": "an adduct", "molecules": "SiSnH₆OF⁻ + H₃O⁺ + 2 H₂O", "free_energy_at_25_C_kJ_per_mol": {"ωB97M-V": 55.9, "PBE0-D3(BJ)": 56.5, "r²SCAN-D4": 50.1, "LC-ωPBE-D3(BJ)": 57.1, "CCSD(T)": 71.0, "ωB97M-V in C-PCM": 67.8}, "energy_without_thermal_terms_by_ωB97M-V_kJ_per_mol": -6.1, "centre": "Si2", "centre's_charge": 0.88, "centre's_neighbours": [{"atoms": "Si2–Sn3", "group": "SnH₃, which leaves", "length_ang": 2.608, "bond_order": 0.91, "charge": 0.38}, {"atoms": "Si2–O1", "group": "OH", "length_ang": 1.8, "bond_order": 0.53, "charge": -0.91, "hydrogen_bonds_accepted": 1, "angle_from_the_leaving_atom": 94}, {"atoms": "Si2–F4", "group": "F", "length_ang": 1.86, "bond_order": 0.36, "charge": -0.66, "hydrogen_bonds_accepted": 1, "angle_from_the_leaving_atom": 85}, {"atoms": "Si2–H9", "group": "H", "length_ang": 1.484, "bond_order": 0.9, "charge": -0.2, "angle_from_the_leaving_atom": 126}, {"atoms": "Si2–H10", "group": "H", "length_ang": 1.487, "bond_order": 0.9, "charge": -0.19, "angle_from_the_leaving_atom": 115}]}, {"point": "saddle 2", "what": "Between the two ends of its descents, H17 moves from O5 to O7 and H20 moves from O7 to O1.", "unstable_mode_per_cm": "432i", "that_mode_mostly_changes": ["O7–H17", "O5–H17"], "free_energy_at_25_C_kJ_per_mol": {"ωB97M-V": 51.0, "PBE0-D3(BJ)": 50.5, "r²SCAN-D4": 42.9, "LC-ωPBE-D3(BJ)": 50.5, "CCSD(T)": 66.8, "ωB97M-V in C-PCM": 60.6}, "energy_without_thermal_terms_by_ωB97M-V_kJ_per_mol": -4.6, "note": "By ωB97M-V, with the thermal terms, it lies under a neighbouring minimum, and so is no barrier from that side.", "centre": "Si2", "centre's_charge": 0.88, "centre's_neighbours": [{"atoms": "Si2–Sn3", "group": "SnH₃, which leaves", "length_ang": 2.608, "bond_order": 0.91, "charge": 0.38}, {"atoms": "Si2–O1", "group": "OH", "length_ang": 1.816, "bond_order": 0.51, "charge": -0.9, "hydrogen_bonds_accepted": 1, "angle_from_the_leaving_atom": 94}, {"atoms": "Si2–F4", "group": "F", "length_ang": 1.839, "bond_order": 0.37, "charge": -0.66, "hydrogen_bonds_accepted": 1, "angle_from_the_leaving_atom": 86}, {"atoms": "Si2–H9", "group": "H", "length_ang": 1.486, "bond_order": 0.9, "charge": -0.18, "angle_from_the_leaving_atom": 116}, {"atoms": "Si2–H10", "group": "H", "length_ang": 1.485, "bond_order": 0.89, "charge": -0.2, "angle_from_the_leaving_atom": 124}], "other_changing_bonds": [{"atoms": "O1–H20", "length_ang": 1.562, "bond_order": 0.18}, {"atoms": "O5–H17", "length_ang": 1.16, "bond_order": 0.47}, {"atoms": "O7–H17", "length_ang": 1.269, "bond_order": 0.37}, {"atoms": "O7–H20", "length_ang": 1.026, "bond_order": 0.66}]}, {"point": "intermediate 2", "what": "an adduct", "molecules": "SiSnH₇OF + 3 H₂O", "free_energy_at_25_C_kJ_per_mol": {"ωB97M-V": 8.0, "PBE0-D3(BJ)": 14.4, "r²SCAN-D4": 14.7, "LC-ωPBE-D3(BJ)": 12.9, "CCSD(T)": 13.0, "ωB97M-V in C-PCM": 10.5}, "energy_without_thermal_terms_by_ωB97M-V_kJ_per_mol": -48.5, "centre": "Si2", "centre's_charge": 0.84, "centre's_neighbours": [{"atoms": "Si2–Sn3", "group": "SnH₃, which leaves", "length_ang": 2.583, "bond_order": 0.95, "charge": 0.46}, {"atoms": "Si2–O1", "group": "OH₂", "length_ang": 2.196, "bond_order": 0.26, "charge": -0.75, "hydrogen_bonds_accepted": 0, "angle_from_the_leaving_atom": 87}, {"atoms": "Si2–F4", "group": "F", "length_ang": 1.702, "bond_order": 0.49, "charge": -0.65, "hydrogen_bonds_accepted": 0, "angle_from_the_leaving_atom": 98}, {"atoms": "Si2–H9", "group": "H", "length_ang": 1.478, "bond_order": 0.92, "charge": -0.17, "angle_from_the_leaving_atom": 119}, {"atoms": "Si2–H10", "group": "H", "length_ang": 1.478, "bond_order": 0.91, "charge": -0.17, "angle_from_the_leaving_atom": 118}]}, {"point": "saddle 3", "what": "Between the two ends of its descents, Si2–Sn3 breaks and H8 moves from O1 to O5.", "unstable_mode_per_cm": "542i", "that_mode_mostly_changes": ["O5–H8", "O1–H8"], "free_energy_at_25_C_kJ_per_mol": {"ωB97M-V": 41.3, "PBE0-D3(BJ)": 39.7, "r²SCAN-D4": 30.9, "LC-ωPBE-D3(BJ)": 51.2, "CCSD(T)": 47.0, "ωB97M-V in C-PCM": 43.5}, "energy_without_thermal_terms_by_ωB97M-V_kJ_per_mol": -4.1, "centre": "Si2", "centre's_charge": 1.14, "centre's_neighbours": [{"atoms": "Si2–Sn3", "group": "SnH₃, which leaves", "length_ang": 2.838, "bond_order": 0.67, "charge": 0.14}, {"atoms": "Si2–O1", "group": "OH₂", "length_ang": 1.716, "bond_order": 0.61, "charge": -0.78, "hydrogen_bonds_accepted": 0, "angle_from_the_leaving_atom": 89}, {"atoms": "Si2–F4", "group": "F", "length_ang": 1.71, "bond_order": 0.45, "charge": -0.67, "hydrogen_bonds_accepted": 0, "angle_from_the_leaving_atom": 179}, {"atoms": "Si2–H9", "group": "H", "length_ang": 1.479, "bond_order": 0.86, "charge": -0.2, "angle_from_the_leaving_atom": 87}, {"atoms": "Si2–H10", "group": "H", "length_ang": 1.479, "bond_order": 0.86, "charge": -0.21, "angle_from_the_leaving_atom": 86}], "other_changing_bonds": [{"atoms": "O1–H8", "length_ang": 1.198, "bond_order": 0.42}, {"atoms": "O5–H8", "length_ang": 1.212, "bond_order": 0.41}]}, {"point": "intermediate 3", "what": "an intermediate with the bond broken and a new group on the centre", "molecules": "SiH₃OF + SnH₃⁻ + H₃O⁺ + 2 H₂O", "free_energy_at_25_C_kJ_per_mol": {"ωB97M-V": 19.7, "PBE0-D3(BJ)": 15.2, "r²SCAN-D4": 1.9, "LC-ωPBE-D3(BJ)": 45.7, "CCSD(T)": 24.6, "ωB97M-V in C-PCM": 26.8}, "energy_without_thermal_terms_by_ωB97M-V_kJ_per_mol": -35.5, "centre": "Si2", "centre's_charge": 1.45, "centre's_neighbours": [{"atoms": "Si2–Sn3", "group": "SnH₃, which leaves", "length_ang": 5.007, "bond_order": 0, "charge": -0.03}, {"atoms": "Si2–O1", "group": "OH", "length_ang": 1.633, "bond_order": 0.8, "charge": -0.88, "hydrogen_bonds_accepted": 1, "angle_from_the_leaving_atom": 47}, {"atoms": "Si2–F4", "group": "F", "length_ang": 1.635, "bond_order": 0.59, "charge": -0.58, "hydrogen_bonds_accepted": 1, "angle_from_the_leaving_atom": 89}, {"atoms": "Si2–H9", "group": "H", "length_ang": 1.473, "bond_order": 0.89, "charge": -0.19, "angle_from_the_leaving_atom": 78}, {"atoms": "Si2–H10", "group": "H", "length_ang": 1.47, "bond_order": 0.9, "charge": -0.18, "angle_from_the_leaving_atom": 155}], "imaginary_modes_counted_as_real_per_cm": ["13i"]}, {"point": "saddle 4", "what": "Between the two ends of its descents, H14 moves from O7 to Sn3.", "unstable_mode_per_cm": "1268i", "that_mode_mostly_changes": ["O7–H14", "Sn3–H14"], "free_energy_at_25_C_kJ_per_mol": {"ωB97M-V": 23.7, "PBE0-D3(BJ)": 25.8, "r²SCAN-D4": 12.6, "LC-ωPBE-D3(BJ)": 38.6, "CCSD(T)": 31.4, "ωB97M-V in C-PCM": 26.7}, "energy_without_thermal_terms_by_ωB97M-V_kJ_per_mol": -16.8, "centre": "Si2", "centre's_charge": 1.45, "centre's_neighbours": [{"atoms": "Si2–Sn3", "group": "SnH₃, which leaves", "length_ang": 4.334, "bond_order": 0, "charge": 0.09}, {"atoms": "Si2–O1", "group": "OH", "length_ang": 1.626, "bond_order": 0.83, "charge": -0.93, "hydrogen_bonds_accepted": 0, "angle_from_the_leaving_atom": 108}, {"atoms": "Si2–F4", "group": "F", "length_ang": 1.628, "bond_order": 0.6, "charge": -0.6, "hydrogen_bonds_accepted": 0, "angle_from_the_leaving_atom": 67}, {"atoms": "Si2–H9", "group": "H", "length_ang": 1.473, "bond_order": 0.89, "charge": -0.18, "angle_from_the_leaving_atom": 143}, {"atoms": "Si2–H10", "group": "H", "length_ang": 1.475, "bond_order": 0.87, "charge": -0.21, "angle_from_the_leaving_atom": 43}], "other_changing_bonds": [{"atoms": "Sn3–H14", "length_ang": 2.018, "bond_order": 0.54}, {"atoms": "O7–H14", "length_ang": 1.23, "bond_order": 0.39}]}, {"point": "the products' complex", "molecules": "SiH₃OF + SnH₄ + 3 H₂O", "free_energy_at_25_C_kJ_per_mol": {"ωB97M-V": -81.2, "PBE0-D3(BJ)": -63.4, "r²SCAN-D4": -74.1, "LC-ωPBE-D3(BJ)": -72.8, "CCSD(T)": -77.2, "ωB97M-V in C-PCM": -76.3}, "energy_without_thermal_terms_by_ωB97M-V_kJ_per_mol": -126.1, "centre": "Si2", "centre's_charge": 1.45, "centre's_neighbours": [{"atoms": "Si2–Sn3", "group": "SnH₄, which leaves", "length_ang": 4.269, "bond_order": 0, "charge": 0.64}, {"atoms": "Si2–O1", "group": "OH", "length_ang": 1.627, "bond_order": 0.8, "charge": -0.91, "hydrogen_bonds_accepted": 1}, {"atoms": "Si2–F4", "group": "F", "length_ang": 1.629, "bond_order": 0.61, "charge": -0.6, "hydrogen_bonds_accepted": 0}, {"atoms": "Si2–H9", "group": "H", "length_ang": 1.474, "bond_order": 0.88, "charge": -0.2}, {"atoms": "Si2–H10", "group": "H", "length_ang": 1.472, "bond_order": 0.89, "charge": -0.19}]}], "barrier": {"at_25_C_kJ_per_mol": {"ωB97M-V": 55.9, "PBE0-D3(BJ)": 56.5, "r²SCAN-D4": 50.1, "LC-ωPBE-D3(BJ)": 57.1, "CCSD(T)": 71.0, "ωB97M-V in C-PCM": 67.8}, "range_over_the_methods_kJ_per_mol": 20.9, "that_range_as_percent_of_ωB97M-V's_barrier": 37, "by_ωB97M-V_it_runs": "from the separate reactants to intermediate 1", "its_parts_by_ωB97M-V_kJ_per_mol": {"energy_in_a_vacuum": 17.1, "the_continuum": -23.2, "zero_point_energy": 10.8, "thermal_enthalpy": -1.0, "minus_T_times_entropy": 52.2}, "the_same_rise_by_the_structures'_B3LYP-D4_kJ_per_mol": 64.8}, "rates": [{"celsius": 25, "barrier_by_ωB97M-V_kJ_per_mol": 55.9, "log10_of_the_rate_per_second_with_1_mol_per_L_of_etchant": {"ωB97M-V": 3.0, "PBE0-D3(BJ)": 2.9, "r²SCAN-D4": 4.0, "LC-ωPBE-D3(BJ)": 2.8, "CCSD(T)": 0.4, "ωB97M-V in C-PCM": 0.9}, "log10_of_the_dilute_rate_constant_from_the_separate_reactants_by_ωB97M-V_L_per_mol_s": 3.0}, {"celsius": 80, "barrier_by_ωB97M-V_kJ_per_mol": 65.8, "log10_of_the_rate_per_second_with_1_mol_per_L_of_etchant": {"ωB97M-V": 3.1, "PBE0-D3(BJ)": 3.0, "r²SCAN-D4": 4.0, "LC-ωPBE-D3(BJ)": 2.9, "CCSD(T)": 0.9, "ωB97M-V in C-PCM": 1.4}}], "another_path": {"mechanism": "direct: no adduct of the new group was found to lie on the path", "points": ["the reactants' complex", {"point": "saddle 5", "what": "Between the two ends of its descents, Si2–F4 forms, Si2–Sn3 breaks, H14 moves from F4 to O6 and H18 moves from O6 to O7.", "unstable_mode_per_cm": "248i", "that_mode_mostly_changes": ["Si2–F4", "F4–H14", "O6–H14"], "free_energy_at_25_C_kJ_per_mol": {"ωB97M-V": 60.5, "PBE0-D3(BJ)": 59.5, "r²SCAN-D4": 51.9, "LC-ωPBE-D3(BJ)": 65.0, "CCSD(T)": 69.6, "ωB97M-V in C-PCM": 64.8}, "energy_without_thermal_terms_by_ωB97M-V_kJ_per_mol": 10.0, "centre": "Si2", "centre's_charge": 0.95, "centre's_neighbours": [{"atoms": "Si2–Sn3", "group": "SnH₃, which leaves", "length_ang": 2.669, "bond_order": 0.84, "charge": 0.3}, {"atoms": "Si2–O1", "group": "OH", "length_ang": 1.673, "bond_order": 0.73, "charge": -0.88, "hydrogen_bonds_accepted": 1, "angle_from_the_leaving_atom": 100}, {"atoms": "Si2–F4", "group": "F", "length_ang": 2.091, "bond_order": 0.21, "charge": -0.61, "hydrogen_bonds_accepted": 1, "angle_from_the_leaving_atom": 176}, {"atoms": "Si2–H9", "group": "H", "length_ang": 1.478, "bond_order": 0.88, "charge": -0.19, "angle_from_the_leaving_atom": 97}, {"atoms": "Si2–H10", "group": "H", "length_ang": 1.478, "bond_order": 0.88, "charge": -0.19, "angle_from_the_leaving_atom": 97}], "other_changing_bonds": [{"atoms": "F4–H14", "length_ang": 1.258, "bond_order": 0.31}, {"atoms": "O6–H14", "length_ang": 1.112, "bond_order": 0.52}, {"atoms": "O6–H18", "length_ang": 1.033, "bond_order": 0.64}, {"atoms": "O7–H18", "length_ang": 1.527, "bond_order": 0.19}]}, "intermediate 3", "saddle 4", "the products' complex"], "barrier_at_25_C_kJ_per_mol": {"ωB97M-V": 60.5, "PBE0-D3(BJ)": 59.5, "r²SCAN-D4": 51.9, "LC-ωPBE-D3(BJ)": 65.0, "CCSD(T)": 69.6, "ωB97M-V in C-PCM": 64.8}}, "net_reaction": {"about": "That bond's reaction with the neutral reagent, between separate molecules in the continuum with no explicit water, each at 1 mol/L but for water, which is pure. Against eight measured equilibria, ωB97M-V's net reactions are 28 kJ/mol (109%) too favourable for the four in which HF replaces a borate's OH, and 6 (47%) off on average for the rest. Against the NBS tables (Wagman et al., J. Phys. Chem. Ref. Data 11, Suppl. 2, 1982), ωB97M-V in SMD hydrates a lone HF 14 kJ/mol (43%) too weakly, and a water 4 kJ/mol (16%) too strongly, which by itself makes the side with HF too high.", "smiles": "F + O[SiH2][SnH3] >> O[SiH2]F + [SnH4]", "free_energy_at_25_C_kJ_per_mol": {"ωB97M-V": -130.9, "PBE0-D3(BJ)": -111.8, "r²SCAN-D4": -127.7, "LC-ωPBE-D3(BJ)": -121.6, "CCSD(T)": -126.3, "ωB97M-V in C-PCM": -132.2}, "energy_without_thermal_terms_by_ωB97M-V_kJ_per_mol": -123.3}, "other_saddles_or_held_points": {"about": "These are the structures' own B3LYP-D4 energies, with no thermal terms, above the reactants' complex. None is on the paths above.", "list": [{"between": ["the reactants' complex", "intermediate 2"], "is_a_saddle": true, "energy_kJ_per_mol": 57.9, "changing_bonds_ang": ["O–H 1.59", "Si–F 1.90", "F–H 1.51", "O–H 1.26", "O–H 1.16"]}]}, "starts_in_the_search": 9342, "series": ["MH₂(OH)–M′H₃, in which what changes is the elements M and M′", "SiH₂(OH)–SnH₃ with each etchant"], "structures_ang": {"the separate cluster": ["O 0.509 0.593 -2.043", "Si 0.985 0.416 -0.453", "Sn -0.856 -0.653 1.013", "H -0.307 1.084 -2.225", "H 2.187 -0.449 -0.518", "H 1.383 1.733 0.118", "H -0.373 -0.714 2.661", "H -2.317 0.249 0.933", "H -1.211 -2.258 0.513"], "the reactants' complex": ["O -1.231 0.990 -0.856", "Si -2.215 0.268 0.274", "Sn -1.027 -1.687 1.480", "F 2.357 -1.133 -1.057", "O 0.921 2.447 0.028", "O 0.067 -0.676 -2.466", "O 2.292 0.321 0.851", "H -0.757 0.388 -1.502", "H -2.571 1.336 1.239", "H -3.466 -0.225 -0.364", "H -0.387 -2.835 0.376", "H 0.287 -1.125 2.443", "H -2.097 -2.518 2.539", "H 0.642 3.049 0.735", "H 2.327 -0.512 -0.228", "H 1.753 -0.102 1.542", "H 0.091 2.013 -0.288", "H 0.922 -0.861 -2.019", "H 0.304 -0.286 -3.321", "H 1.789 1.149 0.593"], "saddle 1": ["O 0.510 0.569 -2.379", "Si 0.599 -0.877 -1.347", "Sn 1.986 0.227 0.557", "F 0.469 -2.374 -0.132", "O -1.387 -1.673 1.447", "O -1.222 2.016 -0.857", "O -1.606 0.739 1.411", "H 1.354 1.003 -2.578", "H 1.357 -1.765 -2.264", "H -0.881 -0.960 -1.348", "H 3.651 -0.248 0.529", "H 1.461 -0.156 2.158", "H 2.027 1.957 0.494", "H -0.936 1.114 2.008", "H -1.473 -0.488 1.410", "H -1.175 -1.940 2.358", "H -0.593 1.569 -1.486", "H -2.052 2.109 -1.349", "H -0.630 -2.005 0.856", "H -1.458 1.184 0.512"], "intermediate 1": ["O -0.245 -2.068 -1.136", "Si 0.730 -1.512 0.272", "Sn -1.329 -0.621 1.602", "F 1.746 -0.711 1.608", "O -0.274 2.133 -0.734", "O -0.874 0.249 -2.258", "O 1.743 1.834 0.782", "H -1.013 -2.621 -0.926", "H 1.555 -0.722 -0.675", "H 1.228 -2.847 0.696", "H -2.864 -0.968 0.874", "H -1.354 1.089 1.863", "H -1.446 -1.284 3.199", "H 1.817 0.913 1.141", "H 0.574 1.971 -0.148", "H -0.488 1.306 -1.376", "H -0.391 0.315 -3.098", "H -0.673 -0.668 -1.894", "H -1.021 2.213 -0.113", "H 2.579 2.000 0.319"], "saddle 2": ["O -2.085 -0.639 0.858", "Si -0.686 0.273 1.572", "Sn 1.064 -1.538 0.896", "F 0.749 1.301 2.087", "O 0.504 0.539 -2.130", "O 1.582 2.125 -0.366", "O -1.714 -0.340 -1.680", "H -2.179 -1.561 1.142", "H -1.169 0.227 2.977", "H -1.081 1.416 0.711", "H 0.452 -2.770 -0.158", "H 2.470 -0.930 0.095", "H 1.701 -2.409 2.252", "H 1.126 -0.207 -2.199", "H 1.302 3.044 -0.500", "H -1.803 -1.191 -2.141", "H -0.546 0.113 -1.882", "H 1.339 1.912 0.566", "H 0.879 1.159 -1.412", "H -1.903 -0.524 -0.689"], "intermediate 2": ["O -1.239 0.872 0.112", "Si -1.464 0.356 -2.011", "Sn 0.674 -1.074 -1.772", "F -1.762 0.049 -3.658", "O -0.677 -1.284 1.741", "O 1.011 2.244 0.753", "O 1.723 0.063 2.259", "H -0.449 1.442 0.312", "H -1.336 1.825 -2.119", "H -2.732 -0.197 -1.491", "H 1.229 -1.659 -3.296", "H 1.983 -0.217 -1.058", "H 0.411 -2.465 -0.788", "H -0.562 -2.074 1.186", "H 0.855 2.991 1.350", "H 2.443 -0.436 1.844", "H 0.919 -0.485 2.112", "H 1.358 1.517 1.330", "H -1.242 -1.565 2.479", "H -1.146 0.098 0.717"], "saddle 3": ["O 0.370 0.355 -0.284", "Si 1.656 -0.001 -1.362", "Sn 1.590 -2.685 -0.441", "F 1.667 1.623 -1.896", "O -0.994 -0.866 1.275", "O -0.946 2.654 -0.066", "O -2.637 1.140 1.580", "H -0.270 -0.321 0.469", "H 3.049 0.043 -0.864", "H 1.342 -0.550 -2.699", "H 2.651 -3.738 -1.382", "H 0.135 -3.685 -0.498", "H 2.141 -3.155 1.168", "H -1.334 3.004 -0.885", "H -1.435 -1.622 0.851", "H -1.705 -0.170 1.468", "H -0.453 3.398 0.318", "H -0.027 1.275 -0.286", "H -2.683 1.507 2.477", "H -2.116 1.792 1.058"], "intermediate 3": ["O 0.726 -0.552 1.506", "Si 1.097 0.872 2.214", "Sn 2.021 -1.007 -2.334", "F 0.210 2.057 1.520", "O -0.709 1.786 -1.208", "O -1.730 -0.542 -1.365", "O -1.800 -1.520 0.976", "H 1.183 -0.809 0.653", "H 2.505 1.249 2.000", "H 0.664 0.816 3.618", "H 1.516 0.725 -2.125", "H 0.275 -1.532 -2.461", "H 1.956 -1.248 -0.531", "H -1.809 -0.946 -0.410", "H -0.526 2.018 -0.280", "H 0.168 1.508 -1.567", "H -0.928 -1.209 1.316", "H -1.401 0.436 -1.259", "H -2.467 -1.100 1.543", "H -0.950 -1.004 -1.807"], "saddle 4": ["O -0.061 -0.485 -2.592", "Si 1.372 0.098 -2.089", "Sn 1.255 0.388 2.233", "F 2.223 -1.078 -1.352", "O -1.973 1.687 0.503", "O -1.881 -0.742 -0.642", "O -0.243 -2.139 0.855", "H -0.917 -1.663 0.267", "H 2.153 0.483 -3.277", "H 1.225 1.168 -1.085", "H 2.846 0.928 1.712", "H 1.478 0.565 3.970", "H 0.394 1.914 1.956", "H 0.372 -1.226 1.405", "H -1.942 2.395 -0.160", "H -1.977 0.159 -0.223", "H -2.778 -1.068 -0.818", "H -0.795 -0.597 -1.929", "H -1.142 1.787 1.009", "H 0.391 -2.573 0.255"], "the products' complex": ["O 0.866 1.303 0.947", "Si 1.260 0.507 2.310", "Sn -0.888 -2.252 -0.140", "F 2.453 1.311 3.073", "O 1.736 0.674 -1.437", "O -1.707 1.698 -0.055", "O -0.769 0.866 -2.514", "H 1.271 1.052 0.054", "H 1.802 -0.837 2.039", "H 0.112 0.535 3.231", "H -1.213 -3.874 0.306", "H -1.988 -1.765 -1.358", "H 0.714 -2.130 -0.726", "H -0.844 1.582 0.402", "H -1.115 -0.028 -2.658", "H 0.864 0.702 -1.912", "H 1.986 -0.264 -1.437", "H -2.273 1.003 0.314", "H -1.072 -1.246 1.232", "H -1.196 1.162 -1.672"], "saddle 5": ["O -0.531 0.003 0.579", "Si 1.140 0.024 0.661", "Sn 1.681 -2.441 -0.206", "F 0.867 1.967 1.382", "O -1.860 -2.297 0.042", "O -0.365 3.574 0.154", "O -1.991 1.849 -0.762", "H -0.962 -0.867 0.381", "H 1.794 -0.107 1.980", "H 1.858 0.746 -0.412", "H 1.149 -3.781 0.771", "H 1.090 -2.889 -1.783", "H 3.389 -2.759 -0.355", "H 0.251 2.848 0.729", "H -1.531 -3.026 0.592", "H -1.680 -2.587 -0.867", "H 0.191 3.981 -0.534", "H -1.064 2.979 -0.320", "H -1.502 1.106 -0.319", "H -1.922 1.675 -1.714"]}, "run_times": ["search by a learned potential (OrbMol-v2) plus a model of solvation, 2 runs (11 to 20 atoms): 238 to 1,108 s each on 16 vCPUs (AMD EPYC).", "convergence of saddles, with the descents to their ends, by B3LYP-D4 in C-PCM water, in PySCF, 7 runs (20 atoms): 237 to 1,098 s each on 8 vCPUs (AMD EPYC, Intel Xeon).", "relaxation of the lowest candidates by B3LYP-D4 in C-PCM water, in PySCF, 5 runs (20 atoms): 251 to 653 s each on 8 vCPUs (AMD EPYC, Intel Xeon).", "vibrations by B3LYP-D4 in C-PCM water, in PySCF, 10 runs (20 atoms): 245 to 393 s each on 16 vCPUs (AMD EPYC, Intel Xeon).", "def2-TZVPD single points in PySCF, in four functionals in SMD water, and in ωB97M-V also in C-PCM and a vacuum, 16 runs (2 to 20 atoms): 11 to 595 s each on 4 vCPUs (AMD EPYC, Intel Xeon).", "search by a learned potential (OrbMol-v2) plus a model of solvation, 4 runs (2 to 9 atoms): 11 to 99 s each on 4 vCPUs (AMD EPYC).", "relaxation of the lowest candidates by B3LYP-D4 in C-PCM water, in PySCF, 5 runs (2 to 11 atoms): 12 to 117 s each on 4 vCPUs (AMD EPYC, Intel Xeon).", "vibrations by B3LYP-D4 in C-PCM water, in PySCF, 5 runs (2 to 11 atoms): 7 to 113 s each on 4 vCPUs (AMD EPYC)."]}